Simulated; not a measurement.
{"defect": "a vacancy of O", "passivant": "2 F", "place": "0.2 Å into the amorphous HfO₂ from interface 1, amorphous InGaZn₄O₇ under amorphous HfO₂", "stack": "amorphous HfO₂ on amorphous InGaZn₄O₇", "series": ["the passivants of one O vacancy (at O236, a vacancy of O) in a stack of amorphous HfO₂ on amorphous InGaZn₄O₇, by the passivant", "2 F at the O vacancy of amorphous HfO₂ in a stack of amorphous HfO₂ on amorphous InGaZn₄O₇, by its depth at interface 1, amorphous InGaZn₄O₇ under amorphous HfO₂"], "model": "The clean cell has 263 atoms and is 11.0 × 11.0 Å in the plane. It repeats 14 Å of amorphous InGaZn₄O₇ and 12 Å of amorphous HfO₂, with no vacuum. The periodic stack has 14 Å of amorphous InGaZn₄O₇ and 12 Å of amorphous HfO₂, with two abrupt interfaces and no hydrogen. Both glasses were melted and quenched together, with walls to keep their cations from mixing, on the learned potential NEP89, and then annealed on the learned potential PET-MAD, while a restraint kept the layers from polarising along the normal. This one was chosen from 10 that r²SCAN relaxed, by their energies, gaps, built-in fields and odd coordinations. r²SCAN aged it by keeping whichever of 560 local disturbances lowered it, and relaxed its atoms and its period at a fixed area. It is one model of many possible local structures.", "method": "Plane-wave PAW DFT in our DFT code, with waves that fade out about a cutoff of 510 eV and end at 561, the one k-point (¼, ¼, ¼) and 0.01 eV of Gaussian smearing. The meta-GGA r²SCAN and the screened hybrid HSE06 each relaxed all the atoms, at a fixed lattice. The learned potential PET-MAD, which knows no charge, relaxed 40 starts of the bare defect and 60 with the passivant, and proposed their forms. Rough neutral single points, and then the relaxed states' orbitals, suggested which charges could be stable with the Fermi level between about 0.0 and 4.1 eV on HSE06's scale below. No charge past ±4 was tried, nor past ±2 in a cell that differs from the clean one only by an O atom or an added H. r²SCAN relaxed the likeliest forms, and any that were built by rule, with the charge +2, +1 or 0 when bare and 0 with the passivant. In each charge that the bare defect or the passivated one held, it also relaxed any new form among the lowest two that another learned potential found from those forms and 32 or more distortions. For the bare and the passivated defect that search had two rounds, whose starts and forms are counted together, repeats included. The second had more and other distortions, and handed up to twice as many forms to r²SCAN. Since the first binding energies suggested that the two cells had settled differently, each was then also started from the other's stable states, with the passivant taken out or put in as ions. HSE06 relaxed the lowest of them, and further starts. Each charge's lowest state was then solved again with a free spin and a search for lower electronic states. A charge counts only if it stays at the defect, and its periodic images are removed by this study's own solution of Komsa and Pasquarello's model for layered dielectrics. The single points are only of the charges that HSE06 holds. So small a cell can't show a shallow level. A layer's band edges are calculated apart, in the same functional on a k-mesh, and lined up by the potential at its inner atoms. They are the bulk material's, and lack a thin layer's confinement, though a monolayer's are those of the lone sheet. A crystal's have r²SCAN's shift from spin–orbit coupling, which nothing else has, and a glass's lie in the tails of its bands. No energy has vibrations or temperature.", "known_errors": "Against 10 measured activation energies of H₂'s reaction with dangling bonds and of the H's loss, with zero-point terms, HSE06 was 0.35 eV off on average (16% of their size). That missed our marks, but beat predicting no change between like cases. The others' mean misses were: HISS 0.36 eV (17%), r²SCAN 0.39 eV (18%). At the Si and Ge of a channel, its barriers counted from H₂ in the gas were on average 0.33 eV too low (21%), and its energies to free an H atom 0.48 eV too high (18%). Some of the measured barriers count from H₂ dissolved in the oxide, which could move that first error by 0.1 eV (6%) either way. Those are all in Si, SiGe, SiC or SiO₂, and no other material's, passivant's or step's energy was checked. r²SCAN's anharmonic X–H stretches were on average 2.6% from 12 measured ones, some of them on free surfaces. That failed our check, as it did no better between like cases than predicting no change. Against 10 measured levels of dangling bonds at Si and SiC under SiO₂, HSE06 was 0.58 eV off on average (28% of the gap). That failed our check, as it did no better between like cases than predicting no change. On Si its +1/0 levels were on average 0.31 eV too low (28%), and its 0/−1 levels 0.13 eV too high (12%). On SiC those of a C adatom over a second-layer C, which may not be the measured centre, were 2.01 eV too high (62%). Against 46 measured levels of main-group defects in bulk crystals, placed in the middle of such stacks' channels, HSE06 gave a value for 43, and was 0.13 eV off on average (7% of the gap). That missed our marks, but beat predicting no change between like cases. Against 24 measured levels of transition metals placed likewise, HSE06 was 0.18 eV off on average (13% of the gap). That passed our check. Against 9 measured levels in insulators, which are less surely assigned, HSE06 gave a value for 7, and was 0.54 eV off on average (8% of the insulator's calculated gap), mostly too low. That missed our marks, but beat predicting no change between like cases. Against 36 measured valence offsets at insulators, HSE06 was 0.73 eV off on average (36% of their size), mostly too low. That missed our marks, but beat predicting no change between like cases. HSE06's isotropic hyperfine couplings were a median of 22% from 9 measured ones. That missed our marks, but beat predicting no change between like cases. A 4×4 k-mesh moved r²SCAN's formation energies of seven defects by up to 0.03 eV (about 1%) in a stack on Si that is 12 Å wide, and a Si vacancy's by 0.18 eV (about 5%) in one of 11 Å. The search for forms had one round unless the method says two, and it can miss a lower one, above all in a glass. After one round, a harder search put some charge over 0.1 eV lower in r²SCAN in 18 of 70 random defects, by 0.55 eV on average (19% of those formation energies) and up to 1.3. After two, a third round did so in 8 of 50 others, by 0.47 eV on average (23% of those formation energies) and up to 1.0. A state with fewer than two unpaired electrons had our DFT code's light search for lower electronic states, and its standard one lowered none of 180 such states. In 139 defects, VASP's r²SCAN levels on the same structures differed by 0.02 eV on average (0.8% of the first layer's HSE06 gap). In 73 cases drawn at random, a wider search from another seed found a passivated form over 0.1 eV lower in r²SCAN for 21, by up to 3.44 eV (74% of its binding energy). In 69 cases, VASP's r²SCAN binding energy on the same structures differed by 0.03 eV on average (0.5%).", "notes": ["The lone interstitial: In HSE06's charge −1 it brings the new bonds Zn59–O122, O139–Hf175, Hf158–F264, Hf159–F264 and Hf172–F264. Charge +1 is lower in part of the gap, with holes in a new bond between two of the stack's anions beside the F. At the valence edge only the ion is used, since such a glass can trap holes in that way by itself.", "Where a charge has rebonded, that goes into its binding and reaction energies too.", "In HSE06 the valence band of amorphous HfO₂ reaches into the gap of amorphous InGaZn₄O₇, to 0.29 eV, so a level or a Fermi level under that lies in that band.", "Bare: In HSE06's charge +2 every held start rebonded, so that the defect left the site at which it was made, or spread into the glass. A level to a charge that stayed includes that rearrangement, which needn't be undone when the carrier returns.", "Bare: In HSE06's charge +1 the stack has rebonded well beyond the defect, and an atom over 5 Å away has moved by over 1 Å. Its energy and levels include that rearrangement.", "Bare: No vacancy was annealed. An ionic glass can close up around an ionised one, so charge +2 may reach lower forms, which would raise its levels. In two bulk cells of amorphous IGZO, anneals gained 0.5 to 0.9 eV, though much of that may have been the glass's own ageing.", "Bare: The defect may have further levels in its own layer's wider gap, since a charge whose orbital lies in the bands of amorphous InGaZn₄O₇ can't be kept on it here.", "Bare: At a level outside the gap of amorphous InGaZn₄O₇, one of the two charges would in time give its carrier to those bands. It stays at the defect here, since this thin cell's gap is wider or its own atoms hold it.", "With the passivant: No other charge was run, as no form had an orbital at the defect that could take one in that range. This cell can't show a shallow level.", "With the passivant: The defect may have further levels in its own layer's wider gap, since a charge whose orbital lies in the bands of amorphous InGaZn₄O₇ can't be kept on it here.", "Bare: In HSE06's charge +1 the atoms that have moved or rebonded reach nearly or right across the cell, so that form may need its own periodic images."], "conventions": "Edges, levels and orbitals count from each functional's own valence edge of amorphous InGaZn₄O₇, where that layer comes nearest to the bare defect, though a lone interstitial inside that layer counts from the edge at its own place. A built-in field makes that edge vary with depth, which moves any energy that changes the charge. A binding energy is what it takes to remove the passivant, and a reaction energy is negative where passivation gives energy off. An energy at an edge or at mid-gap has the Fermi level there in amorphous InGaZn₄O₇, and each defect in its lowest held charge. Atoms keep their numbers in the clean stack, added ones follow those, and z runs across the layers. Each near atom is at its periodic image nearest the defect, so a bond may cross the cell's edge. An IAO charge is an atom's charge in our DFT code's intrinsic atomic orbitals.", "band_edges_eV": {"HSE06": {"amorphous InGaZn₄O₇": {"valence": 0.0, "conduction": 2.47}, "amorphous HfO₂": {"valence": 0.29, "conduction": 5.84}}, "HISS": {"amorphous InGaZn₄O₇": {"valence": 0.0, "conduction": 3.4}, "amorphous HfO₂": {"valence": 0.33, "conduction": 6.69}}, "TASK": {"amorphous InGaZn₄O₇": {"valence": 0.0, "conduction": 2.25}, "amorphous HfO₂": {"valence": 0.11, "conduction": 5.42}}, "r²SCAN": {"amorphous InGaZn₄O₇": {"valence": 0.0, "conduction": 1.32}, "amorphous HfO₂": {"valence": 0.15, "conduction": 4.59}}}, "binding_energy_eV": {"against 2 free F atoms": {"with both in charge 0": {"HSE06": 11.34, "HISS": 11.89, "r²SCAN": 11.94}, "at the valence edge": {"HSE06": 2.22, "HISS": 1.48, "r²SCAN": 4.69}, "at mid-gap": {"HSE06": 4.69, "HISS": 4.87, "r²SCAN": 6.02}, "at the conduction edge": {"HSE06": 7.16, "HISS": 8.27, "r²SCAN": 7.34}}}, "reaction_energy_at_mid-gap_eV": {"exchanging atoms with F₂ molecules": {"HSE06": -3.14, "HISS": -3.58, "r²SCAN": -4.3}, "from 2 HF, giving off H₂": {"HSE06": 2.67, "HISS": 2.5}}, "effect on the gap of amorphous InGaZn₄O₇": {"bare, it has the charge +2 across the gap, as a fixed charge or an ionised donor; with the passivant, it is neutral across the gap": ["HSE06", "HISS", "r²SCAN"]}, "lowest_held_charges_as_the_Fermi_level_rises_through_that_gap": {"bare": {"HSE06": ["+2"], "HISS": ["+2"], "TASK": ["+2"], "r²SCAN": ["+2"]}, "passivated": {"HSE06": ["0"], "HISS": ["0"], "r²SCAN": ["0"]}}, "charge_transition_levels_eV": {"bare": {"+2/+1, which are never the lowest together in HSE06": {"HSE06": 5.34, "HISS": 6.03, "TASK": 5.09}, "+2/0": {"HSE06": 4.56, "HISS": 5.21, "TASK": 4.06, "r²SCAN": 3.62}, "+1/0, which are never the lowest together in HSE06": {"HSE06": 3.78, "HISS": 4.39, "TASK": 3.02}}, "passivated": "No deep level was found."}, "agreement_of_the_functionals": {"all_give_the_reaction_with_the_elements_one_sign": true, "all_give_one_effect_on_the_gap": true}, "bare_at_mid-gap_in_HSE06": [{"charge": "+2", "net_spin_moment_mu_B": 0, "atoms": [{"atom": "Hf175", "bonds_angstrom": {"O210": 1.941, "O131": 1.967, "O243": 2.001, "O195": 2.071, "O220": 2.136}, "iao_charge": 1.46, "iao_charge_in_the_clean_stack": 1.47}, {"atom": "Hf145", "bonds_angstrom": {"O71": 2.026, "O238": 2.04, "O131": 2.06, "O78": 2.067, "O225": 2.148, "O201": 2.363}, "iao_charge": 1.54, "iao_charge_in_the_clean_stack": 1.54}, {"atom": "Zn24", "bonds_angstrom": {"O84": 1.987, "O129": 2.061, "O131": 2.15, "O68": 2.224, "O78": 2.236}, "iao_charge": 1.5, "iao_charge_in_the_clean_stack": 1.5}, {"atom": "Ga6", "bonds_angstrom": {"O142": 1.841, "O104": 1.856, "O201": 1.875, "O254": 1.895}, "bond_angles_degrees": [103.0, 103.2, 103.4, 103.8, 112.4, 128.2], "iao_charge": 0.99, "iao_charge_in_the_clean_stack": 0.95}, {"atom": "O131", "bonds_angstrom": {"Hf175": 1.967, "Hf145": 2.06, "Zn24": 2.15}, "bond_angles_degrees": [99.4, 113.0, 147.5], "iao_charge": -0.87, "iao_charge_in_the_clean_stack": -0.83}, {"atom": "Ga9", "bonds_angstrom": {"O92": 1.843, "O122": 1.857, "O83": 1.859, "O91": 1.873}, "bond_angles_degrees": [100.1, 101.4, 102.4, 109.9, 112.3, 126.3], "iao_charge": 0.98, "iao_charge_in_the_clean_stack": 0.96}, {"atom": "O241", "bonds_angstrom": {"Zn32": 2.022, "Hf167": 2.099, "Hf169": 2.104}, "bond_angles_degrees": [95.4, 124.3, 131.3], "iao_charge": -0.93, "iao_charge_in_the_clean_stack": -0.92}, {"atom": "Zn37", "bonds_angstrom": {"O127": 1.996, "O137": 2.028, "O117": 2.032, "O220": 2.076}, "bond_angles_degrees": [98.5, 101.2, 102.2, 106.6, 118.5, 126.3], "iao_charge": 1.5, "iao_charge_in_the_clean_stack": 1.5}], "distances_across_the_defect_angstrom": {"Hf145–Zn24": 3.21, "Hf175–Zn24": 3.44, "Hf175–Hf145": 3.87}, "new_bonds_angstrom": {"Ga6–O254": 1.9, "Zn24–O131": 2.15, "Zn50–O217": 2.1, "O77–Hf182": 2.66, "O82–Hf176": 2.24, "O131–Hf145": 2.06, "O131–Hf175": 1.97, "O136–Hf164": 2.71, "Hf162–O185": 2.14}, "broken_bonds_angstrom": {"Ga6–O131": 3.55, "Ga9–O241": 2.62, "Zn37–O210": 2.64, "O131–Hf162": 5.68, "O131–Hf168": 3.99, "Hf154–O254": 3.45, "Hf169–O217": 3.1, "Hf176–O185": 3.92}, "largest_move_of_a_host_atom_angstrom": {"within 5 Å": 3.22, "beyond": 1.24}, "included_correction_for_periodic_images_eV": -0.01}], "passivated_in_HSE06": [{"charge": "0", "net_spin_moment_mu_B": 0, "atoms": [{"atom": "F264", "bonds_angstrom": {"Zn24": 2.029, "Hf175": 2.21, "Hf145": 2.356}, "bond_angles_degrees": [112.8, 115.0, 128.4], "iao_charge": -0.61}, {"atom": "F265", "bonds_angstrom": {"Hf175": 2.084, "Hf145": 2.222, "Hf168": 2.322}, "bond_angles_degrees": [104.5, 124.1, 130.6], "iao_charge": -0.46}, {"atom": "Hf175", "bonds_angstrom": {"O210": 1.911, "O243": 1.995, "O195": 2.039, "F265": 2.084, "O220": 2.15, "F264": 2.21}, "iao_charge": 1.53, "iao_charge_in_the_clean_stack": 1.47}, {"atom": "Hf145", "bonds_angstrom": {"O71": 1.972, "O78": 2.045, "O225": 2.082, "O238": 2.114, "F265": 2.222, "O201": 2.329, "F264": 2.356}, "iao_charge": 1.58, "iao_charge_in_the_clean_stack": 1.54}, {"atom": "Zn24", "bonds_angstrom": {"O129": 1.987, "O84": 2.004, "F264": 2.029, "O68": 2.037, "O230": 2.17}, "iao_charge": 1.52, "iao_charge_in_the_clean_stack": 1.5}, {"atom": "Hf164", "bonds_angstrom": {"O184": 2.006, "O218": 2.019, "O77": 2.074, "O219": 2.122, "O72": 2.137, "O135": 2.267}, "iao_charge": 1.55, "iao_charge_in_the_clean_stack": 1.55}, {"atom": "O233", "bonds_angstrom": {"Hf181": 1.952, "Hf182": 2.162, "Hf161": 2.173}, "bond_angles_degrees": [97.0, 123.5, 136.4], "iao_charge": -0.74, "iao_charge_in_the_clean_stack": -0.75}, {"atom": "Hf168", "bonds_angstrom": {"O250": 2.025, "O238": 2.04, "O77": 2.089, "O254": 2.119, "O131": 2.241, "O139": 2.266, "F265": 2.322}, "iao_charge": 1.56, "iao_charge_in_the_clean_stack": 1.53}], "distances_across_the_defect_angstrom": {"Hf145–Zn24": 3.7, "Hf175–Hf145": 3.8, "Hf175–Zn24": 3.82}, "new_bonds_angstrom": {"Zn24–O230": 2.17, "Zn24–F264": 2.03, "Zn59–O122": 2.23, "Hf145–F264": 2.36, "Hf145–F265": 2.22, "Hf168–F265": 2.32, "Hf175–F264": 2.21, "Hf175–F265": 2.08}, "broken_bonds_angstrom": {"Hf164–O233": 2.86, "Hf168–O218": 3.15}, "largest_move_of_a_host_atom_angstrom": {"within 5 Å": 0.54, "beyond": 0.71}, "included_correction_for_periodic_images_eV": 0.0, "near_atoms_angstrom": {"F264": [0.49, 0.59, -0.58], "F265": [-0.55, -0.78, 0.9], "Hf175": [1.27, -1.37, 0.08], "Hf145": [-1.6, 1.11, 0.37], "O195": [1.96, -0.75, 1.89], "O201": [-2.57, -0.03, -1.41], "Zn24": [0.94, 1.62, -2.27], "O71": [-1.08, 1.85, 2.12], "O78": [2.54, -1.06], "O220": [1.13, -2.09, -1.94], "O238": [-2.88, -0.35, 1.21], "O131": [-1.72, -2.75, 0.12], "O243": [3.1, -0.86, -0.52], "O84": [-0.36, 0.5, -3.32], "Ga6": [-2.63, -1.87, -1.18], "O210": [1.13, -3.19, 0.64], "O139": [-0.69, -0.61, 3.34], "Hf168": [-2.09, -1.96, 2.18], "O191": [3.21, 0.57], "O129": [1.66, 3.2, -1.32], "O68": [2.66, 0.69, -2.84], "O225": [-3.54, 1.83, 0.65], "O77": [-0.74, -3.1, 3.31], "Hf161": [-0.68, 3.85, 2.53], "O230": [3.03, -3.9], "O250": [-3.57, -1.28, 3.39], "O254": [-3.23, -3.69, 1.76], "Hf182": [1.5, -4.82, 1.95], "O233": [0.68, 5.13, 3.65], "O219": [-2.01, 4.56, 4.01], "Hf164": [-1.6, -4.45, 4.62], "O218": [-3.5, -3.91, 4.21], "O184": [-1.92, -2.92, 5.87], "Hf181": [1.22, 4.77, 5.49], "O72": [-0.05, -4.73, 6.07], "O135": [-2.55, 5.44, 6.36]}}], "higher_forms_with_the_passivant": {"charge 0": {"r²SCAN": [{"eV_higher": 0.24, "net_spin_moment_mu_B": 0, "new_bonds_angstrom": {"Zn24–O230": 2.21, "Hf145–F265": 2.2, "Hf158–F264": 2.38, "Hf168–F264": 2.17, "Hf175–F264": 2.07, "Hf175–F265": 2.16}}, {"eV_higher": 0.39, "net_spin_moment_mu_B": 0, "new_bonds_angstrom": {"Zn24–O230": 2.25, "Zn24–F264": 2.17, "Hf145–F264": 2.32, "Hf145–F265": 2.19, "Hf175–F264": 2.3, "Hf175–F265": 2.09}}, {"eV_higher": 0.7, "net_spin_moment_mu_B": 0, "new_bonds_angstrom": {"Ga6–O238": 2.2, "Zn24–O230": 2.15, "Zn24–F264": 2.05, "Zn34–O83": 2.15, "Zn59–O122": 2.07, "Hf145–O192": 2.24, "Hf145–O256": 2.59, "Hf145–F264": 2.25, "Hf145–F265": 2.2, "Hf168–F265": 2.34, "Hf174–O238": 2.8, "Hf175–F264": 2.2, "Hf175–F265": 2.31}, "broken_bonds_angstrom": {"Zn59–O83": 2.54, "Hf145–O201": 3.0, "Hf145–O238": 3.65, "Hf149–O262": 2.91, "Hf168–O218": 3.25, "Hf172–O251": 3.08, "Hf182–O192": 3.55}}]}}, "run_times": ["r²SCAN relaxation in our DFT code, 45 runs (262 to 264 atoms): 108 to 1,215 s each on 16 vCPUs (AMD EPYC, Intel Xeon).", "search of the defect's forms with the learned potential PET-MAD, 6 runs (262 to 264 atoms): 241 to 1,190 s each on 16 vCPUs (AMD EPYC).", "r²SCAN single point with a search for lower states in our DFT code, 9 runs (262 to 264 atoms): 164 to 350 s each on 32 vCPUs (AMD EPYC).", "r²SCAN rough single points on the proposed forms in our DFT code, 10 runs (262 to 264 atoms): 111 to 342 s each on 16 vCPUs (AMD EPYC, Intel Xeon).", "relaxations with a learned potential, and not DFT, 12 runs (262 to 264 atoms): 9 to 22 s each on one shared H100.", "HSE06 relaxation in our DFT code, 5 runs (262 to 264 atoms): 29 to 66 s each on one H200.", "HSE06 single point with a search for lower states in our DFT code (263 atoms): 1,211 s on 32 vCPUs (AMD EPYC).", "HSE06 relaxation in our DFT code, 4 runs (262 to 264 atoms): 465 to 795 s each on 32 vCPUs (AMD EPYC).", "HSE06 single point with a search for lower states in our DFT code (262 atoms): 65 s on one H100.", "HSE06 single point with a search for lower states in our DFT code, 6 runs (262 to 264 atoms): 58 to 68 s each on one H200.", "r²SCAN relaxation in our DFT code, 4 runs (262 to 264 atoms): 20 to 30 s each on one H100.", "HISS single point with a search for lower states in our DFT code, 2 runs (262 atoms): 84 to 116 s each on one H200.", "HISS single point with a search for lower states in our DFT code (263 atoms): 1,617 s on 32 vCPUs (AMD EPYC).", "HISS single point with a search for lower states in our DFT code, 2 runs (262 to 264 atoms): 79 to 111 s each on one H100.", "TASK single point with a search for lower states in our DFT code, 4 runs (262 to 263 atoms): 174 to 604 s each on 32 vCPUs (AMD EPYC, Intel Xeon)."]}